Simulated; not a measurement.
{"series": "Selective deposition: MoOF₄ [tetrafluorooxomolybdenum], after each inhibitor, on two surfaces. The first is bare TiN(100), and the second is amorphous Al₂O₃ with 7.2 OH per nm²", "what_changes": "the inhibitor", "about": "These values are gathered from the members' own records, and the series may have further members that aren't given here. A pair of members is compared in the methods that have both. The methods disagree on it if two put it in opposite orders, each by more than any stated margin, and it's otherwise too close to tell if one is within that margin. Signs are counted likewise. A percentage is null where the mean size is within the margin. Agreement between methods doesn't show that they're right.", "quantities": [{"quantity": "the inhibitor's binding energy on the first clean surface less that on the second, in eV, which is negative where the first binds it more strongly", "methods_and_checks": ["Plane-wave PAW DFT, on periodic slabs. Learned potentials quenched any glass and proposed the poses and paths, and r²SCAN+rVV10 refined the lowest, so it gives the structures, bond lengths and charges. The other functionals' energies are single points on those structures, with hybrids only where the slab has a gap. A lower pose or path may exist, and only a few sorts of first reaction were searched. This method's transition states missed our check against measurements: r²SCAN+rVV10 put 18 of 19, mostly of small molecules on silicon and metals, lower against the gas than experiments do, and was off by 0.38 eV on average (76% of their mean size, or 3.7 decades in a rate at 250 °C), and rev-vdW-DF2 by 0.30 eV (59%). A second check judged r²SCAN+rVV10's mean errors by pass marks that we fixed beforehand. Its measurements are mostly of small molecules, and its desorptions mostly of weakly bound ones, near 200 K. The 55 free-energy barriers to desorption from metals were 22% off, mostly too high, which passes, but is no better than guessing one value for all (rev-vdW-DF2 was 30% off, mostly too low, and misses). Without Au and Ag r²SCAN+rVV10's error is 32%, which would miss. The 31 on bare oxides and graphite were 18% off, which passes (rev-vdW-DF2 was 29% off, and misses). The 20 prefactors of desorption were 1.5 decades off, mostly too high, which only just passes, but is no better than guessing one value for all. The 16 free-energy barriers to a first reaction on metals were 26% off, mostly too low, which misses (rev-vdW-DF2 was 26% off, mostly too low, and misses). The 14 free-energy barriers to a layer's decomposition on metals were 51% off, mostly too high, which misses, and is no better than guessing one value for all (rev-vdW-DF2 was 50% off, and misses). The worst was four times too high, in a perfect layer that left its fragments no free site, and 3 more layers gave no value. The 10 chances that a precursor reacts at a collision were 4.2 decades off, too high in 8, which misses, and is no better than guessing one value for all (rev-vdW-DF2 was 4.0 decades off, too high in 8, and misses). About half of those references are our estimates from the dose that saturates a face, whereas the calculation is for its best site. The 12 chances that H₂ or CH₄ reacts at a collision with a metal were 1.6 decades off, too high in 12, which passes (rev-vdW-DF2 was 1.0 decades off, too high in 10, and passes). The 43 full layers' densities were 27% off, which misses. On metals the outcome was right for 42 of 43 molecules that react on heating, and 18 of 27 that leave whole, which misses. Another 5 of its slowest cases hadn't ended. No rate was checked for a precursor of Mo, Ru or Hf, on a native oxide, or for any precursor on a layer. These are calculated steps on ideal slabs, and no forecast of whether or where a film grows, even where the methods agree. A rule that we built on such steps called 22 of 50 published cases of selective deposition rightly (44%), where always saying “no selectivity” gets 25."], "members": [{"member": "AcOH [acetic acid]", "note": "Its binding on TiN(100) has these doubts. The program warned of the electronic state or energy of the bound molecule (density in vacuum). Its binding on Al₂O₃ has these doubts. One of the face's protons moved to, or well towards, another atom under the bound molecule. The binding includes that, and no barrier to it was searched for.", "r²SCAN+rVV10": 0.29, "rev-vdW-DF2": 0.28, "optB88-vdW": 0.3}, {"member": "Hacac [acetylacetone (enol)]", "r²SCAN+rVV10": -0.75, "rev-vdW-DF2": -0.43, "optB88-vdW": -0.42}, {"member": "SiMe₂(NMe₂)₂ [bis(dimethylamino)dimethylsilane]", "r²SCAN+rVV10": -0.02, "rev-vdW-DF2": 0.09, "optB88-vdW": 0.17}, {"member": "SiMe₃(NMe₂) [(dimethylamino)trimethylsilane]", "r²SCAN+rVV10": -0.03, "rev-vdW-DF2": 0.06, "optB88-vdW": 0.11}, {"member": "aniline", "r²SCAN+rVV10": 0.1, "rev-vdW-DF2": 0.16, "optB88-vdW": 0.21}], "agreement": {"margin": 0.05, "all methods": {"on_each_member's_sign": {"agree": 3, "disagree": 0, "too_close_to_tell": 2}, "on_each_pair's_order": {"agree": 8, "disagree": 0, "too_close_to_tell": 2}}, "rev-vdW-DF2 against r²SCAN+rVV10": {"on_each_member's_sign": {"agree": 3, "disagree": 0, "too_close_to_tell": 2}, "on_each_pair's_order": {"agree": 9, "disagree": 0, "too_close_to_tell": 1}, "mean_difference": 0.114, "mean_absolute_difference_as_percent_of_the_mean_size": 49.6, "mean_absolute_difference_in_changes_between_members_as_percent_of_their_mean_size": 32.1}, "optB88-vdW against r²SCAN+rVV10": {"on_each_member's_sign": {"agree": 3, "disagree": 0, "too_close_to_tell": 2}, "on_each_pair's_order": {"agree": 8, "disagree": 0, "too_close_to_tell": 2}, "mean_difference": 0.156, "mean_absolute_difference_as_percent_of_the_mean_size": 65.5, "mean_absolute_difference_in_changes_between_members_as_percent_of_their_mean_size": 32.6}}}]}